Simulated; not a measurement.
{"formula": "ErSi2", "space_group": "P6/mmm", "property": "relaxed structure and ground state", "method": {"name": "r²SCAN+D3", "program": "our DFT code", "in_general": "The crystal is relaxed with density functional theory in our DFT code, a plane-wave PAW code, using r²SCAN+D3, with spin. That is r²SCAN, a meta-GGA functional, with the D3(BJ) correction for dispersion forces. DFT starts from a learned potential's guess (PET-MAD or PET-OMat) where that lies near the starting structure, and from the starting structure too where the guess goes far. A few collinear magnetic orders are tried wherever a moment survives, and the relaxation keeps the starting symmetry unless such an order lowers it. All this is at 0 K, for perfectly ordered crystals, without zero-point energy, spin–orbit coupling or a Hubbard U. D3 adds an attraction between pairs of atoms, whose strength goes by their elements and their numbers of neighbours. It is used with Becke–Johnson damping and without its three-body term. D4 has one, but its pair terms differ too, since they depend on charges and have other fitted numbers. In the binding between layers, chains or molecules, that difference outweighed the triples in about half of 38 crystals that we compared. For some elements the pairs' strength can change abruptly with the number of neighbours, which put steps of up to 75 meV per atom in the energies of their measured crystals as we scaled the cells. Such steps turned up with Cr, Mn, Fe, Co, Ni, Ge, Mo, Tc, Ru, Pd, In, Sn, W, Re, Tl and Pb, though seldom with some of them.", "caveats": ["Holding 4f in the core leaves false steps in formation energy. Beyond La's own error against measurement, our sesquioxides in plain r²SCAN are bound too weakly by 0.4 eV for each Pr, 0.25 for Nd and 0.1 for Sm, and too strongly by up to 0.1 for Tb to Er and 0.2 for Tm.", "The steps are smaller in alloys. The energy above competing phases mostly cancels these steps. A frozen 4f shell overstates the lanthanides' contraction. In our r²SCAN tests against measured cells, insulators' volumes were typically 2% too large with Pr or Nd and 1 to 2% too small with Dy to Tm, against 0.5% too large with Y, La or Lu.", "The real crystal lacks some of its Si. This is the ideal structure, with none missing.", "Our PAW files hold the 4f electrons of Er in the core, as those of a trivalent ion, so its 4f moments and levels are left out unless a method treats that shell by name."]}, "notes": ["Er is calculated as trivalent, with its 4f electrons held in the core, so their moment and levels are left out. Its PAW file is pslibrary's, regenerated by Quantum ESPRESSO 7.5's atomic code with an added f projector that was set by agreement with VASP.", "Holding 4f in the core leaves false steps in formation energy. Beyond La's own error against measurement, our sesquioxides in plain r²SCAN are bound too weakly by 0.4 eV for each Pr, 0.25 for Nd and 0.1 for Sm, and too strongly by up to 0.1 for Tb to Er and 0.2 for Tm. Gd's and Lu's, with 4f in the valence, are 0.15 and 0.2 too weak on that scale. The steps are smaller in alloys. The energy above competing phases mostly cancels these steps. A frozen 4f shell overstates the lanthanides' contraction. In our r²SCAN tests against measured cells, insulators' volumes were typically 2% too large with Pr or Nd and 1 to 2% too small with Dy to Tm, against 0.5% too large with Y, La or Lu."], "values": {"volume_Å3_per_atom": 18.16, "density_g_per_cm3": 6.81, "formation_energy_eV_per_atom": -0.558, "band_gap_eV": 0.0, "magnetic_order_without_4f_moments": "none"}, "structure": {"cell": {"a": 4.034, "c": 3.866}, "sites": [["Er", "1a", 0, 0, 0], ["Si", "2d", "1/3", "2/3", 0.5]], "relaxed_in": "r²SCAN+D3", "starting_structure": "a calculated one from the Materials Project", "before_relaxation": {"space_group": "P6/mmm", "cell": {"a": 4.07, "c": 3.862}, "sites": [["Er", "1a", 0, 0, 0], ["Si", "2d", "1/3", "2/3", 0.5]]}}, "notes_on_the_results": {"notes": ["Relaxed ErSi₂: space group P6/mmm, 3 atoms in the primitive cell, 18.16 Å³ per atom, 6.81 g/cm³", "Neighbours: Er has 12 Si at 3.03 Å. Si has 3 Si at 2.33 Å and 6 Er at 3.03 Å. The shortest Er–Er distance is 3.87 Å.", "Formation energy: −0.558 eV per atom, from hcp Er (space group P6_3/mmc, with weak ferromagnetic 5d moments in r²SCAN+D3) and Si (space group Fd-3m).", "Magnetism: no moments. No lower state came from starting with parallel or opposed spins. Er's 4f moment is left out, since its 4f electrons are held in the core.", "Band gap (r²SCAN+D3): none, so it is a metal. The density of states at the Fermi level, averaged over about 0.1 eV, is 0.60 per eV per atom."]}, "run_times": {"this_calculation": ["The learned potential PET-OMat, first guess at the structure, which DFT may not use (3 atoms): 8 s on 4 vCPUs (AMD EPYC).", "Our DFT code, r²SCAN+D3 single point, 11 runs: from 3 s (3 atoms, 810 k-points, light settings) to 24 s (6 atoms, 500 k-points, spin-polarised, light settings) on 4 vCPUs, summing to 96 s.", "Our DFT code, r²SCAN+D3 relaxation, 2 runs (3 atoms): 22 s (810 k-points, 5 steps) and 40 s (4,352 k-points, 6 steps) on 4 vCPUs (Intel Xeon).", "Our DFT code, r²SCAN+D3 single point with band energies (3 atoms, 10×10×10 k-mesh, bands at 288 k-points): 15 s on 4 vCPUs (Intel Xeon).", "s-dftd3, D3 dispersion energies at several volumes (3 atoms): 2 s on 4 vCPUs (AMD EPYC).", "Together these used 12 vCPU-minutes."]}}